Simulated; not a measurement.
{"formula": "MgZn7", "space_group": "Fm-3m", "property": "Bader charges", "method": {"name": "r²SCAN, with Bader's analysis of the density", "program": "our DFT code", "known_error": "In our tests on over 100 crystals, our DFT code's and VASP's mean charges of an element differed by 0.01 e in the median, and by about 0.3 e at most, in perchlorates, where our DFT code's match a calculation with all the electrons."}, "notes": ["Sites are numbered by element in the order of the structure's list, and are given only where an element's atoms differ by 0.05 e or more.", "A Bader charge is not an oxidation state: in a salt it's usually smaller, and in an alloy it also counts how the atoms share the space.", "Our own script averages the atoms' charges, and gives any maximum of the density on a bond between two like atoms of a non-metal or metalloid to those atoms.", "Electrons between the atoms, as in an electride, count as an atom's unless the density has a maximum there."], "structure": {"cell": {"a": 7.838}, "sites": [["Mg", "4a", 0, 0, 0], ["Zn", "4b", 0.5, 0.5, 0.5], ["Zn", "24d", 0, 0.25, 0.25]], "relaxed_in": "r²SCAN", "starting_structure": "a calculated one from the Alexandria database"}, "values": {"mean_charges_e": {"Mg": 1.57, "Zn": -0.22}, "charges_of_unlike_sites_e": {"Zn1": 0.1, "Zn2": -0.28}, "mean_basin_volumes_Å3": {"Mg": 5.7, "Zn": 16.4}}, "ground_state": {"method": "r²SCAN", "program": "our DFT code", "energy_above_hull_meV_per_atom": 93, "magnetic_order": "none"}, "run_times": {"this_property": ["Our DFT code, r²SCAN single point with Bader charges (8 atoms, 9×9×9 k-mesh): 11 s on 4 vCPUs (AMD EPYC)."]}}